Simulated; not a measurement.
{"formula": "CaB3O3(OH)5·H2O", "space_group": "P-1", "property": "Bader charges", "method": {"name": "r²SCAN+rVV10, with Bader's analysis of the density", "program": "our DFT code", "known_error": "In our tests on over 100 crystals, our DFT code's and VASP's mean charges of an element differed by 0.01 e in the median, and by about 0.3 e at most, in perchlorates, where our DFT code's match a calculation with all the electrons."}, "notes": ["Sites are numbered by element in the order of the structure's list, and are given only where an element's atoms differ by 0.05 e or more.", "A Bader charge is not an oxidation state: in a salt it's usually smaller, and in an alloy it also counts how the atoms share the space.", "Our own script averages the atoms' charges, and gives any maximum of the density on a bond between two like atoms of a non-metal or metalloid to those atoms.", "The remaining notes are on the crystal's structure and ground state.", "The gap in r²SCAN+rVV10 is typically 20 to 30% too narrow, by our tests."], "values": {"mean_charges_e": {"Ca": 1.65, "H": 0.63, "B": 2.43, "O": -1.49}, "charges_of_unlike_sites_e": {"O1": -1.4, "O2": -1.62, "O3": -1.43, "O4": -1.46, "O5": -1.29, "O6": -1.63, "O7": -1.46, "O8": -1.46, "O9": -1.63}, "mean_basin_volumes_Å3": {"Ca": 11.4, "H": 1.9, "B": 1.3, "O": 15.4}}, "structure": {"cell": {"a": 6.416, "b": 6.546, "c": 8.17, "alpha": 86.74, "beta": 89.57, "gamma": 77.45}, "sites": [["Ca", "2i", 0.2446, 0.4907, 0.1237], ["H", "2i", 0.0538, 0.8734, 0.2854], ["H", "2i", 0.0603, 0.3345, 0.4013], ["H", "2i", 0.1516, 0.0404, 0.0849], ["H", "2i", 0.2242, 0.4552, 0.4748], ["H", "2i", 0.2699, 0.7593, 0.5604], ["H", "2i", 0.3344, 0.0795, 0.4001], ["H", "2i", 0.3574, 0.8214, 0.8442], ["B", "2i", 0.1684, 0.208, 0.8676], ["B", "2i", 0.3011, 0.5408, 0.7622], ["B", "2i", 0.4909, 0.1787, 0.6983], ["O", "2i", 0.0415, 0.8374, 0.1734], ["O", "2i", 0.1487, 0.437, 0.8453], ["O", "2i", 0.198, 0.6584, 0.6161], ["O", "2i", 0.2088, 0.1591, 0.0416], ["O", "2i", 0.2114, 0.3488, 0.3971], ["O", "2i", 0.3331, 0.0897, 0.7621], ["O", "2i", 0.3442, 0.929, 0.393], ["O", "2i", 0.3794, 0.6728, 0.8794], ["O", "2i", 0.4949, 0.3841, 0.7174]], "relaxed_in": "r²SCAN+rVV10", "starting_structure": "a measured one from the Crystallography Open Database"}, "ground_state": {"method": "r²SCAN+rVV10", "program": "our DFT code", "energy_above_hull_meV_per_atom": 2, "magnetic_order": "none"}, "run_times": {"this_property": ["Our DFT code, r²SCAN+rVV10 single point with Bader charges (40 atoms, 140 k-points): 28 s on 16 vCPUs (AMD EPYC)."]}}